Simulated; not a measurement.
{"formula": "NaLa2PaO6", "space_group": "R3", "property": "effective masses", "method": {"name": "r²SCAN without spin–orbit coupling or phonons, as the bare bands' conductivity masses, averaged over each edge's carriers at 300 K", "program": "The DFT code and BoltzTraP2 26.3.1"}, "notes": ["A carrier's mass is the harmonic mean over directions.", "The distance to the next band is the least at one k-point, among the states within 0.1 eV of the edge.", "A density-of-states mass gives the effective density of states at 300 K, and can lie under the conductivity mass where a band isn't parabolic.", "Values are capped at 50 mₑ. A heavier mass is only rough, and the interpolation's noise can make it far too light.", "In reality an actinide's 5f bands are much changed by spin–orbit coupling and by correlation, which are left out, so the figures for any edge that is made of them are only a rough guide.", "Coordinates of k are in the reciprocal axes of the conventional cell.", "The remaining notes are on the crystal's structure and ground state.", "Few compounds of Pa have been made, so a missing competing phase is likelier than usual.", "Where empty 5f levels set the gap, that in r²SCAN can be far narrower than a hybrid functional's, and we haven't tested it against measurement.", "With spin–orbit coupling a gap in r²SCAN is usually too narrow, so it needn't be nearer the real one than the gap without."], "caution": "Some of these results are doubtful; see the notes after them.", "structure": {"cell": {"a": 6.102, "c": 15.264}, "sites": [["Na", "3a", 0, 0, 0], ["La", "3a", 0, 0, 0.2236], ["La", "3a", 0, 0, 0.7285], ["Pa", "3a", 0, 0, 0.5074], ["O", "9b", 0.0085, 0.3776, 0.7783], ["O", "9b", 0.0626, 0.6638, 0.2682]], "relaxed_in": "r²SCAN", "starting_structure": "a calculated one from the Alexandria database"}, "values": {"electron_mass_mₑ": "over 50", "electron_masses_by_direction_mₑ": {"in the ab plane": "over 50", "along c": "over 50"}, "electron_density_of_states_mass_mₑ": 29, "effective_density_of_conduction_states_at_300_K_per_cm3": 3.9e+21, "conduction_bottom_at": "zone-boundary point k = (0.5, 0, 0.5)", "distance_to_the_next_conduction_band_eV": 0.51, "hole_mass_mₑ": 7.4, "hole_masses_by_direction_mₑ": {"in the ab plane": 6.8, "along c": 9.0}, "hole_density_of_states_mass_mₑ": 17, "effective_density_of_valence_states_at_300_K_per_cm3": 1.7e+21, "valence_top_at": "zone-boundary point k = (0, 0.5, 1)", "distance_to_the_next_valence_band_eV": 0.01}, "ground_state": {"method": "r²SCAN", "program": "dft", "energy_above_hull_meV_per_atom": 93, "magnetic_order": "none"}, "notes_on_the_results": {"notes": ["Electrons, whose edge lies at the zone-boundary point k = (0.5, 0, 0.5): 54 mₑ in the ab plane and 65 along c, with a harmonic mean of 57. Their density-of-states mass, with all bands and valleys, is 29.1 mₑ. At the edge's own wavevector, the next band lies 0.67 eV higher. Among the states within 0.1 eV of the edge, that vertical distance falls to about 0.51 eV."], "on_the_method": {"known_error": "We have no test on bands as narrow as its electrons' and holes', whose masses depend strongly on the functional, and whose real carriers often hop as small polarons."}}, "run_times": {"this_property": ["r²SCAN single point with band energies (10 atoms, 4×4×4 k-mesh, bands at 60 k-points): 33 s on 4 vCPUs (Intel Xeon).", "r²SCAN single point with band energies, 4 runs (10 atoms, 4×4×4 k-mesh): from 14 s (bands at 145 k-points) to 30 s (bands at 320 k-points) on 16 vCPUs (Intel Xeon), summing to 81 s.", "BoltzTraP2, band interpolation and Boltzmann transport (10 atoms, 5 bands, 463 irreducible k-points): 8 s on 4 vCPUs (AMD EPYC).", "Together these used 24 vCPU-minutes."]}}